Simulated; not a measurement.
{"formula": "CmSb3O9", "space_group": "Cmcm", "property": "relaxed structure and formation energy", "method": {"name": "r²SCAN", "program": "dft", "known_error": "On compounds of Pa to Cm in our tests, with or without rVV10, it missed over 50 measured formation enthalpies by 0.07 to 0.08 eV per atom and 147 volumes by 2.2% on average."}, "notes": ["DFT took every step of the relaxation. No distortion of lower symmetry was looked for, except any that an order of spins or orbitals brings, so the crystal may be unstable against one.", "The values with spin–orbit coupling rest on a further run, with no atom moved and the spins started along c. All the others leave it out. With Pa to Cm we haven't tested the coupling's effect on the formation energy against measurement, and it can differ much between functionals and between programs.", "The hull is built from a list of measured and predicted phases of these elements, in the same method. Most of those were relaxed by a learned potential and then loosely by DFT, which in a few left the potential's cell as it was.", "In our tests the cohesive energies of Th to Cm missed by up to 1 eV per atom.", "The density takes Cm's mass number as 247.", "A label such as Sb1 counts that element's sites, in the structure's order.", "Our list of phases has no other structure of this formula, so none was compared.", "Nearly all the compounds of Cm from which the hull is built are copies of like elements' compounds, so a missing competing phase is likelier than usual.", "Curium has no stable isotope, so this crystal is radioactive.", "The gap in r²SCAN is typically 20 to 30% too narrow, by our tests.", "r²SCAN can choose the wrong magnetic order, or give one to a crystal that really has none."], "caution": "Some of these results are doubtful; see the notes after them.", "values": {"formation_energy_eV_per_atom": -1.934, "energy_above_hull_meV_per_atom": 0, "cohesive_energy_eV_per_atom": 4.78, "band_gap_eV": 2.26, "gap_is_direct": true, "least_direct_gap_eV": 2.26, "density_g_per_cm3": 7.43, "volume_Å3_per_atom": 13.0, "magnetic_order": "antiferromagnetic", "kind_of_order_is_decided_in_this_method": false, "net_moment_μB_per_formula_unit": 0.0, "formation_energy_with_spin_orbit_eV_per_atom": -1.917, "band_gap_with_spin_orbit_eV": 2.18, "dimensions_of_bonding": 3, "is_polar": false, "nearest_neighbours_Å": {"Sb–O": 1.92, "Cm–O": 2.4}, "neighbours": {"Cm": "7 O (2 at 2.40, 4 at 2.48 and 1 at 2.66 Å)", "Sb1": "6 O (2 at 1.99 and 4 at 2.01 Å) [SbO₆ octahedron, angles 79 to 101°]", "Sb2": "6 O at 1.92 to 2.02 Å [SbO₆ octahedron, angles 78 to 103°]", "O1 and O4": "2 Sb at 1.93 to 2.01 Å (129 to 143° apart) and 1 Cm at 2.48 to 2.66 Å", "O2": "2 Sb at 1.92 and 1.99 Å (128° apart)", "O3": "2 Sb at 1.95 and 2.02 Å (100° apart) and 1 Cm at 2.40 Å"}, "shortest_distances_of_other_pairs_Å": {"Sb–Sb": 3.05, "Cm–Sb": 3.67}, "lowest_mixture_of_other_formulas": [{"formula": "Sb2O5", "space_group": "C2/c", "share_of_atoms": 0.538, "formation_energy_eV_per_atom": -1.415}, {"formula": "CmSbO4", "space_group": "P2_1/c", "share_of_atoms": 0.462, "formation_energy_eV_per_atom": -2.48, "structure_is_by_analogy": true}], "energy_above_that_mixture_meV_per_atom": -27}, "structure": {"cell": {"a": 6.561, "b": 8.837, "c": 11.656}, "sites": [["Cm", "4c", 0, 0.2525, 0.25], ["Sb", "4a", 0, 0, 0], ["Sb", "8f", 0, 0.3781, 0.5925], ["O", "4c", 0, 0.5533, 0.25], ["O", "8f", 0, 0.1629, 0.6173], ["O", "8f", 0, 0.3945, 0.0745], ["O", "16h", 0.1953, 0.1135, 0.1008]], "relaxed_in": "r²SCAN", "before_relaxation": {"source": "a guess, made by putting other elements into another crystal's structure, with its cell estimated from like compounds, by learned potentials and a fit to DFT's volumes", "space_group": "Cmcm", "cell": {"a": 6.523, "b": 8.851, "c": 11.688}, "sites": [["Cm", "4c", 0, 0.2532, 0.25], ["Sb", "4a", 0, 0, 0], ["Sb", "8f", 0, 0.3793, 0.5928], ["O", "4c", 0, 0.5484, 0.25], ["O", "8f", 0, 0.1635, 0.6182], ["O", "8f", 0, 0.394, 0.0744], ["O", "16h", 0.194, 0.1128, 0.1025]]}}, "notes_on_the_results": {"notes": ["The lowest orders that were compared lie within 1 meV per magnetic atom of each other, so in this method the crystal would order only below about 10 K, if at all, unless other pairs of spins couple more strongly.", "Through its 7 O, Cm shares edges with 4 Sb, and corners with 6 Sb. Through its 6 O, Sb1 shares edges with 2 Cm, and corners with 6 Sb (Sb–O–Sb 128 to 129°). Through its 6 O, Sb2 shares edges with 1 Cm and 1 Sb, and corners with 3 Cm and 4 Sb (Sb–O–Sb 128 to 143°).", "The formation energy is relative to antiferromagnetic distorted double hcp Cm, rhombohedral Sb and O₂ molecules.", "The relaxed crystal is itself among the listed phases, one built by analogy.", "The magnetic order is undecided, since the lowest states are too close to rank with confidence.", "The gap depends on the order: in r²SCAN and on the same k-points, another state, with a net moment of 7.0 μB per formula unit, has a gap that is 0.09 eV narrower.", "The band gap is direct, at Γ. The valence bands are as high at the zone-boundary point k = (0, 0, 0.5), to within 0.01 eV. Here k is in the reciprocal axes of the conventional cell."]}, "run_times": {"relaxation_and_ground_state": ["r²SCAN single point, 5 runs (26 atoms, spin-polarised): from 18 s (18 k-points, light settings) to 83 s (30 k-points) on 4 vCPUs, summing to 4.9 min.", "r²SCAN single point, 9 runs (spin-polarised): from 18 s (52 atoms, 16 k-points, light settings) to 2.2 min (26 atoms, 144 k-points) on 16 vCPUs, summing to 7.3 min.", "r²SCAN relaxation (26 atoms, 30 k-points, spin-polarised, 6 steps): 84 s on 16 vCPUs (Intel Xeon).", "r²SCAN single point with band energies, 3 runs (26 atoms, spin-polarised): from 29 s (18 k-points, bands at 11 k-points) to 2.3 min (144 k-points, bands at 57 k-points) on 16 vCPUs, summing to 4.6 min.", "r²SCAN+SOC single point with band energies (26 atoms, 18 k-points, bands at 11 k-points): 1.9 min on 16 vCPUs (AMD EPYC).", "Together these used 4.4 vCPU-hours."]}}